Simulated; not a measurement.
{"formula": "Sr2IrO4", "space_group": "I4/mmm", "property": "thermal expansion", "method": {"name": "harmonic phonons by finite displacements in r²SCAN", "program": "Our DFT code for the forces and phonopy 4.13 for the interpolation, with our own scripts for the force constants and sums", "known_error": "In our tests of r²SCAN, 11 of 136 crystals with a measured structure had an imaginary mode, and in 7 crystals whose lowest mode was at 20i to 73i cm⁻¹, VASP's lay within 9 cm⁻¹ of it."}, "notes": ["The electrons are smeared by 0.15 eV, which weakens any anomaly that comes from the Fermi surface.", "The k-points can move a metal's low modes far: in our tests a denser mesh raised one by half in one metal, and made a large imaginary one real in another.", "The spectrum is that of this magnetic state, and weak moments that the real metal lacks could hide an instability.", "Wavevectors q are in the reciprocal axes of the conventional cell.", "The values leave out spin–orbit coupling.", "The remaining notes are on the crystal's structure and ground state.", "A real form can lie above another if it is made at high pressure or temperature. DFT can also misrank two forms, as r²SCAN puts rutile above anatase, and hcp Co above bcc.", "Without a U, r²SCAN can turn an insulating oxide or halide with moments into a metal.", "The magnetic orders were compared without spin–orbit coupling, which is strong on Ir, and can change which is lowest.", "r²SCAN can give a metal moments that are too large, or that the real one lacks, and can choose the wrong order."], "caution": "Some of these results are doubtful; see the notes after them.", "values": {"mean_linear_expansion_at_300_K_1e-6_per_K": null}, "structure": {"cell": {"a": 3.913, "c": 12.656}, "sites": [["Sr", "4e", 0, 0, 0.354], ["Ir", "2a", 0, 0, 0], ["O", "4c", 0, 0.5, 0], ["O", "4e", 0, 0, 0.1626]], "relaxed_in": "r²SCAN", "starting_structure": "a calculated one from the Materials Project"}, "ground_state": {"method": "r²SCAN", "program": "our DFT code", "energy_above_hull_meV_per_atom": 26, "magnetic_order": "ferromagnetic", "kind_of_order_is_decided_in_this_method": false}, "notes_on_the_results": {"notes": ["No expansion was calculated, since the quasi-harmonic approximation needs every phonon to be real.", "The imaginary modes weren't calculated again with more k-points, although too few can make one where the bands are steep.", "There are imaginary modes at 2 of the 4 wavevectors that were calculated. The lowest calculated mode is 171i cm⁻¹ at q = (1/2, 1/2, 0). It has 100% of its kinetic energy on O, and moves the atoms mostly perpendicular to c. O moves furthest. So in r²SCAN the crystal would distort at 0 K, but that functional can invent such a mode in a magnetic metal. In our test it gave a stable ferromagnet (hcp Co) a mode of about 250i cm⁻¹ in two codes, where PBEsol has a real one at 266 cm⁻¹.", "The remaining notes are on the crystal's structure and ground state.", "Another structure of this formula, a measured one (COD 1521812) in space group I4_1/acd, lies 19 meV per atom below the crystal.", "The magnetic order is undecided, since the lowest states are too close to rank with confidence.", "Spin–orbit coupling takes the ground state's density of states at the Fermi level from 0.30 to 0.36 per eV per atom.", "Spin–orbit coupling takes the ground state's largest spin moment from 0.42 to 0.13 μB."]}, "run_times": {"this_property": ["Our DFT code, r²SCAN single point (7 atoms, 1,024 k-points, spin-polarised): 24 s on 4 vCPUs (AMD EPYC).", "Our DFT code, r²SCAN single point, 24 runs (spin-polarised): from 26 s (7 atoms, 1,024 k-points) to 93 s (14 atoms, 512 k-points) on 16 vCPUs (AMD EPYC), summing to 21 min.", "phonopy, phonon spectrum and thermal properties from given force constants (7 atoms): 2 s on 4 vCPUs (AMD EPYC).", "phonopy, phonon density of states from given force constants (7 atoms): 1 s on 4 vCPUs (AMD EPYC).", "Together these used 5.6 vCPU-hours."]}}